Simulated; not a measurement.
{"formula": "MgGeN2", "space_group": "I-42d", "property": "point defect", "of": {"defect": "interstitial Ge"}, "method": {"name": "HSE06 supercell at one k-point, with the atoms held where r²SCAN left them after a search in PBEsol, and corrected for its size", "program": "VASP 6.6.1, with our DFT code for the band gap and the permittivities, and pydefect 0.10.1 for the correction"}, "notes": ["Charges from +4 to 0 were calculated, in a supercell of 80 atoms whose images lie 9.8 Å apart. There, at one mean-value k-point, away from Γ, VASP relaxed 19 defect structures with PBEsol, and then, with r²SCAN, the best at each charge that the defect held. A relaxation stops, often at its first step in the second functional, once it is predicted to gain under 4 meV more in the first or 8 meV in the second, and that gain is counted. One that runs out of steps may have up to 50 meV left. The size correction (after Kumagai and Oba) uses a static permittivity of 8.3 to 9.7 by axis.", "The remaining notes are on the crystal's structure and ground state.", "The gap in r²SCAN is typically 20 to 30% too narrow, by our tests."], "caution": "Some of these results are doubtful; see the notes after them.", "values": {"host_band_gap_eV": 3.96, "stable_charges": [4, 3, 2, 1, 0], "further_charges_may_be_stable": true, "transition_levels": [{"charges": "+4/+3", "above_valence_band_eV": 0.69, "below_conduction_band_eV": 3.27}, {"charges": "+3/+2", "above_valence_band_eV": 1.34, "below_conduction_band_eV": 2.62}, {"charges": "+2/+1", "above_valence_band_eV": 2.68, "below_conduction_band_eV": 1.28}, {"charges": "+1/0", "above_valence_band_eV": 3.31, "below_conduction_band_eV": 0.65}]}, "structure": {"cell": {"a": 4.681, "c": 8.559}, "sites": [["Mg", "4a", 0, 0, 0], ["Ge", "4b", 0, 0, 0.5], ["N", "8d", 0.2889, 0.25, 0.125]], "relaxed_in": "r²SCAN", "starting_structure": "a calculated one from the Alexandria database"}, "ground_state": {"method": "r²SCAN", "program": "our DFT code", "energy_above_hull_meV_per_atom": 27, "magnetic_order": "none"}, "notes_on_the_results": {"notes": ["VASP then ran HSE06 on five of the defect's structures and on the perfect cell, with the atoms held. Those are the states that were stable in r²SCAN or might become so, and the hybrid hasn't tested any other charge. The valence-band top is the perfect cell's highest level, moved by r²SCAN's step from its k-point to the true top, and the gap of 4.0 eV is HSE06's by our DFT code.", "As the Fermi level rises through the gap, the defect's charge goes from +4 to +3, then +2, then +1, then 0. (+4/+3) lies 0.69 eV above the valence-band top and 3.27 eV below the conduction-band bottom. (+3/+2) lies 1.34 eV above the valence-band top and 2.62 eV below the conduction-band bottom. (+2/+1) lies 2.68 eV above the valence-band top and 1.28 eV below the conduction-band bottom. (+1/0) lies 3.31 eV above the valence-band top and 0.65 eV below the conduction-band bottom. No negative state was found to be stable in the gap.", "Counting from the valence-band top, the study from r²SCAN's energies, in the same gap, has (+4/+3) at 0.62 eV; (+3/+2) at 1.41 eV; (+2/+1) at 2.69 eV; (+1/0) at 3.32 eV.", "At a charge of +2, it has 2 N at 1.93 Å, and one Mg atom has moved 2.1 Å away from it. At a charge of +1, with one unpaired electron and 56% of the atoms' spin on one Ge, it has 2 N at 1.96 to 1.99 Å, and one Mg atom has moved 1.9 Å away from it. At a charge of +3, with one unpaired electron and 59% of the atoms' spin on one N and one Ge, it has 3 N at 1.91 to 2.21 Å, and one Mg atom has moved 2.2 Å away from it. At a charge of 0, it has 3 N at 2.13 to 2.53 Å and 1 Mg at 2.31 Å, and one Mg atom has moved 1.7 Å away from it. At a charge of +4, it has 3 N at 1.85 to 2.01 Å, and one Mg atom has moved 1.8 Å away from it.", "No run was made at a negative charge, since the search stops where PBEsol shows no level of the defect's own for more electrons, so such a state isn't ruled out.", "Each charge's spin was chosen at a k-point that splits degenerate levels, and in PBEsol unless another came close there, so a higher one may be the true one. Only its likeliest places were calculated, so a lower one may have been missed. At a charge of +2 and +3 it has pushed one Mg so far that it may have taken that atom's site, and left that atom as the interstitial. The two may then cost less apart. Only the nearest neighbours are listed, so longer bonds may be left out.", "HSE06 often makes so wide a gap too narrow, by a few tenths of an eV or, in the widest, by over 2 eV, so levels may lie further from one edge or both than is given, and one just inside the true gap may be missed.", "The remaining notes are on the crystal's structure and ground state.", "The crystal lies 27 meV per atom above another structure of this formula, one from the Materials Project in space group Pna2_1."], "on_the_method": {"known_error": "This sort of defect wasn't checked systematically, but donors' levels deeper than 0.1 eV were 0.3 eV from measured ones on average, and anion vacancies' 0.5 eV."}}, "run_times": {"this_property": ["Our DFT code, r²SCAN single point (8 atoms, 5×5×5 k-mesh): 5 s on 4 vCPUs (AMD EPYC).", "Our DFT code, HSE06 single point with band energies (8 atoms, 75 k-points, bands at 2 k-points): 18 s on 16 vCPUs (AMD EPYC).", "Our DFT code, r²SCAN single point with band energies (8 atoms, 6×6×6 k-mesh, bands at 4 k-points): 6 s on 4 vCPUs (AMD EPYC).", "Our DFT code, r²SCAN DFPT Γ-point phonons, permittivity and Born charges with their ground state (8 atoms, 5×5×5 k-mesh, further k-points of its own for the field's response): 35 s on 4 vCPUs (AMD EPYC).", "pydefect, finite-size charge corrections, 22 runs: 2 to 3 s each on 4 vCPUs, summing to 55 s.", "Its runs, timed or not, include those on the perfect crystal, and the semilocal search for the defect's structures."]}}